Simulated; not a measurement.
{"formula": "GaAl3N4", "space_group": "Cm", "property": "point defect", "of": {"defect": "Fe on Ga's site"}, "method": {"name": "HSE06 supercell at one k-point, with the atoms held where r²SCAN left them after a search in PBEsol, and corrected for its size", "program": "VASP 6.6.1, with our DFT code for the band gap and the permittivities, and pydefect 0.10.1 for the correction", "known_error": "Twelve levels of V to Ni in five semiconductors, none an oxide or halide, lay 0.2 eV too near the valence band on average and up to 0.75."}, "notes": ["Charges from +3 to −3 were calculated, in a supercell of 64 atoms whose images lie 9.7 Å apart. There, at one mean-value k-point, away from Γ, VASP relaxed 33 defect structures with PBEsol, and then, with r²SCAN, the best at each charge that the defect held. A relaxation stops, often at its first step in the second functional, once it is predicted to gain under 4 meV more in the first or 8 meV in the second, and that gain is counted. One that runs out of steps may have up to 50 meV left. The size correction (after Kumagai and Oba) uses a static permittivity of 8.1 to 9.4 by axis.", "Where Fe has a partly filled d or f shell, its levels are less sure, since its structures and spins are r²SCAN's, and a hybrid too can misplace such a shell.", "Only the nearest neighbours are listed, so longer bonds may be left out.", "The remaining notes are on the crystal's structure and ground state.", "The gap in r²SCAN is typically 20 to 30% too narrow, by our tests."], "caution": "Some of these results are doubtful; see the notes after them.", "structure": {"cell": {"a": 11.437, "b": 3.125, "c": 5.41, "beta": 118.23}, "sites": [["Ga", "2a", 0, 0, 0], ["Al", "2a", 0.2479, 0, 0.5825], ["Al", "2a", 0.4992, 0, 0.4999], ["Al", "2a", 0.7503, 0, 0.0836], ["N", "2a", 0.1937, 0, 0.1936], ["N", "2a", 0.4357, 0, 0.7633], ["N", "2a", 0.6886, 0, 0.6899], ["N", "2a", 0.9389, 0, 0.2791]], "relaxed_in": "r²SCAN", "starting_structure": "an ordered model of a disordered alloy, made by putting other elements into a structure from the Materials Project or the Crystallography Open Database and relaxing it with the learned potential PET-OMat"}, "values": {"host_band_gap_eV": 4.89, "stable_charges": [1, 0, -1], "transition_levels": [{"charges": "+1/0", "above_valence_band_eV": 0.35, "below_conduction_band_eV": 4.54}, {"charges": "0/-1", "above_valence_band_eV": 3.27, "below_conduction_band_eV": 1.62}]}, "ground_state": {"method": "r²SCAN", "program": "our DFT code", "energy_above_hull_meV_per_atom": 5, "magnetic_order": "none"}, "notes_on_the_results": {"notes": ["VASP then ran HSE06 on five of the defect's structures and on the perfect cell, with the atoms held. Those are the states that were stable in r²SCAN or might become so, and the hybrid hasn't tested any other charge. The valence-band top is the perfect cell's highest level, moved by r²SCAN's step from its k-point to the true top, and the gap of 4.9 eV is HSE06's by our DFT code.", "As the Fermi level rises through the gap, the defect's charge goes from +1 to 0, then −1. (+1/0) lies 0.35 eV above the valence-band top and 4.54 eV below the conduction-band bottom. (0/−1) lies 3.27 eV above the valence-band top and 1.62 eV below the conduction-band bottom.", "Counting from the valence-band top, the study from r²SCAN's energies, in the same gap, has (+2/+1) at 0.31 eV; (+1/0) at 0.92 eV; (0/−1) at 3.63 eV.", "At a charge of −1, with four unpaired electrons and 95% of the atoms' spin on one Fe, it has 4 N at 2.03 Å, where Ga had 4 N at 1.94 Å. At a charge of 0, with five unpaired electrons and 87% of the atoms' spin on one Fe, it has 4 N at 1.96 Å, where Ga had 4 N at 1.94 Å. At a charge of +1, with four unpaired electrons and 88% of the atoms' spin on one Fe, it has 4 N at 1.88 to 1.94 Å, where Ga had 4 N at 1.94 Å.", "HSE06 often makes so wide a gap too narrow, by a few tenths of an eV or, in the widest, by over 2 eV, so levels may lie further from one edge or both than is given, and one just inside the true gap may be missed.", "Another form of this crystal is 3 meV per atom lower, so this one may be unstable to a distortion that this supercell can't hold."]}, "run_times": {"this_property": ["Our DFT code, r²SCAN single point (8 atoms, 120 k-points): 4 s on 4 vCPUs (Intel Xeon 6975P-C).", "Our DFT code, HSE06 single point (8 atoms, 72 k-points): 10 s on 16 vCPUs (AMD EPYC).", "Our DFT code, r²SCAN single point with band energies (8 atoms, 243 k-points, bands at 4 k-points): 7 s on 4 vCPUs (AMD EPYC 9R45).", "Our DFT code, r²SCAN DFPT Γ-point phonons, permittivity and Born charges with their ground state (8 atoms, 120 k-points, further k-points of its own for the field's response): 43 s on 4 vCPUs (Intel Xeon Platinum 8488C).", "pydefect, finite-size charge corrections, 41 runs: 2 to 3 s each on 4 vCPUs, summing to 84 s.", "Its runs, timed or not, include those on the perfect crystal, and the semilocal search for the defect's structures."]}}